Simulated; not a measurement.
{"formula": "NaAg2PdCl8", "space_group": "P2/m", "property": "band gap", "method": {"name": "HSE06, without phonons or spin–orbit coupling", "program": "dft", "known_error": "In our tests HSE06 left no gap in two magnets that are measured to have one of about 1 eV or more."}, "notes": ["The calculation keeps the crystal's symmetry, so it could miss a gap that needs orbitals or charges to order, or atoms to pair.", "The remaining notes are on the crystal's structure and ground state.", "Without a U, r²SCAN can turn an insulating oxide or halide with moments into a metal.", "r²SCAN can give a metal moments that are too large, or that the real one lacks, and can choose the wrong order."], "values": {"band_gap_eV": 0.0, "sizes_of_the_largest_moments_within_atomic_spheres_μB": {"Ag": 0.23, "Pd": 0.15}}, "structure": {"cell": {"a": 5.952, "b": 7.682, "c": 6.196, "beta": 93.35}, "sites": [["Na", "1a", 0, 0, 0], ["Ag", "2l", 0.5, 0.2527, 0.5], ["Pd", "1b", 0, 0.5, 0], ["Cl", "2m", 0.264, 0, 0.3623], ["Cl", "2n", 0.2602, 0.5, 0.3169], ["Cl", "4o", 0.2148, 0.2842, 0.8416]], "relaxed_in": "r²SCAN", "starting_structure": "a calculated one from the Alexandria database"}, "ground_state": {"method": "r²SCAN", "program": "dft", "energy_above_hull_meV_per_atom": 43, "band_gap_eV": 0.0, "magnetic_order": "antiferromagnetic"}, "notes_on_the_results": {"notes": ["The bands touch, cross or nearly do, so any gap is under 0.05 eV.", "The band edges aren't followed once the gap has closed, so how far the bands overlap or have crossed is unknown."]}, "run_times": {"this_property": ["HSE06 single point with band energies (24 atoms, 24 k-points, bands at 10 k-points, spin-polarised): 2.1 min on 32 vCPUs (Intel Xeon).", "PBEsol+U single point (24 atoms, 6 k-points, spin-polarised): 13 s on 4 vCPUs (Intel Xeon).", "HSE06 single point (24 atoms, 24 k-points, spin-polarised): 73 s on 32 vCPUs (Intel Xeon).", "Together these used 1.8 vCPU-hours."]}}